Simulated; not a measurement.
{"formula": "NiSi3", "space_group": "P2_1/m", "property": "Bader charges", "method": {"name": "r²SCAN, with Bader's analysis of the density", "program": "our DFT code", "known_error": "In our tests on over 100 crystals, our DFT code's and VASP's mean charges of an element differed by 0.01 e in the median, and by about 0.3 e at most, in perchlorates, where our DFT code's match a calculation with all the electrons."}, "notes": ["Sites are numbered by element in the order of the structure's list, and are given only where an element's atoms differ by 0.05 e or more.", "A Bader charge is not an oxidation state: in a salt it's usually smaller, and in an alloy it also counts how the atoms share the space.", "Our own script averages the atoms' charges, and gives any maximum of the density on a bond between two like atoms of a non-metal or metalloid to those atoms.", "Electrons between the atoms, as in an electride, count as an atom's unless the density has a maximum there."], "values": {"mean_charges_e": {"Ni": -0.86, "Si": 0.29}, "charges_of_unlike_sites_e": {"Si1": 0.19, "Si2": 0.44, "Si3": 0.22}, "mean_basin_volumes_Å3": {"Ni": 12.9, "Si": 14.3}}, "structure": {"cell": {"a": 3.809, "b": 3.772, "c": 7.785, "beta": 90.14}, "sites": [["Ni", "2e", 0.2475, 0.25, 0.1777], ["Si", "2e", 0.6822, 0.25, 0.6514], ["Si", "2e", 0.7508, 0.25, 0.0001], ["Si", "2e", 0.761, 0.25, 0.3486]], "relaxed_in": "r²SCAN", "starting_structure": "a calculated one from the Alexandria database"}, "ground_state": {"method": "r²SCAN", "program": "our DFT code", "energy_above_hull_meV_per_atom": 127, "magnetic_order": "none"}, "run_times": {"this_property": ["Our DFT code, r²SCAN single point with Bader charges (8 atoms, 800 k-points): 13 s on 16 vCPUs (AMD EPYC)."]}}